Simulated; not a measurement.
{"material": "amorphous SiO₂/largely crystalline HfO₂ with an oxide layer of 75% Ba and 25% Mg", "family": "dipole layers between amorphous silica and largely crystalline hafnia", "design": {"dopant": "Ba", "codopant": "Mg", "share": 25}, "added_cations_1e14_per_cm2": {"Ba": 5.44, "Mg": 1.81}, "method": "Learned potentials made this structure. NEP89 quenched the two films, and PET-MAD relaxed them, and then, with every mass set to 25 u, melted the middle of the stack at 5000 K, held it at 3200 K for 4.5 ps, cooled it to 1400 K in 9 ps and then to 100 K, and relaxed it. r²SCAN at 500 eV (PAW, Γ point, dipole correction) then relaxed it for up to 12 steps, towards 0.12 eV/Å. Atoms tagged 0 stayed where the potentials put them, and those tagged 2 moved as one body. The undoped stacks' and crystalline oxides' values were calculated beforehand in the DFT code, with the same PAW files. A threshold shift is the vacuum step of a blank, which is the same stack with a layer of HfO₂, less this stack's.", "check_against_measurements": "This method missed its check: for six elements, differences between mean shifts were 0.32 V off, where 0.25 was allowed and predicting no change gives 0.44. That supports a large change's direction, and not its size. The other quantities are unchecked. No measured shift was compared for Ba.", "limits": "There is no silicon channel, gate metal or fixed charge, and the layer was put at the interface by hand. The potentials have no explicit long-range electrostatics. PET-MAD's energies favour large dipoles more than r²SCAN's do, so it probably exaggerates differences between layers. The slab's free faces can set its gap. The melt's height is fixed by an assumed volume for each oxide, which the added thickness mostly repeats.", "note": "This is one small glass. Its step scatters from glass to glass by 0.6 to 1.2 V, depending on the layer, so only the mean of many is a prediction. A state's shares are as the DFT code divides it among the atoms, and another division would give other shares.", "zero_of_the_shifts": "The blank only adds HfO₂ to HfO₂, which should shift nothing, yet its vacuum step lies 0.26 ± 0.05 V from that of the stack with no layer, for an unknown cause. So the zero of these shifts is unsure by about that much, and those from the blank were mostly more negative than the measured ones.", "threshold_shift_of_all_cells_V": {"mean": -1.314, "standard_error": 0.082, "cells": 126, "mean_from_the_stack_with_no_layer": -1.048}, "r2SCAN": {"vacuum_step_hafnia_less_silica_eV": 0.467, "slab_gap_eV": 3.437, "highest_filled_state_shares": {"Si": 0.0, "O": 0.95, "Hf": 0.03, "Mg": 0.0, "Ba": 0.01}, "lowest_empty_state_shares": {"Si": 0.26, "O": 0.71, "Hf": 0.0, "Mg": 0.0, "Ba": 0.03}, "threshold_shift_V": -2.488, "largest_force_left_eV_per_angstrom": 0.059, "dopants": {"Ba": {"effective_coordination_number": 5.24, "oxygen_bond_angstrom": 2.715, "share_of_its_oxygens_on_Si": 0.36, "share_of_its_oxygens_on_Hf": 0.68}, "Mg": {"effective_coordination_number": 4.12, "oxygen_bond_angstrom": 2.006, "share_of_its_oxygens_on_Si": 0.29, "share_of_its_oxygens_on_Hf": 0.71}}, "Si_O_Si_bridges": 45, "oxygens_on_one_Si": 6, "O_O_bonds": 0}, "structure_from_the_learned_potentials": {"cell_angstrom": [10.5, 10.5, 29.0], "elements": "Si O O Si O O Si O O O O O O O O O O O Si Si O Si O O O O Si Si O O Si O O Si Si O Si O Si Si O O O O Si Si O O O O O O O Si Si O O O Si Si Si O O Si O O O Si O O O Si O Hf Hf O Hf O O O Hf O O Hf O O O O O O Hf Hf Hf O O O O Hf O Hf Hf O O Hf Hf O O Hf O Hf Hf O Hf O Hf O Hf O O O O O Hf O O Hf O O O Hf O O O O O O O O O O O Hf O Hf Mg Ba O Ba Ba O O O Ba Ba O O Ba O O Mg", "tags": "1101100101110010011011110110010001000101000001111001001000110110100010101112221221122122211212112222111212211222211211112211221211212112212211121111111111111111", "positions_angstrom": [[2.632, 9.4, 10.914], [3.541, 6.636, 9.796], [6.627, 9.704, 5.361], [9.606, 1.459, 11.71], [8.013, 7.33, 12.391], [6.718, 4.893, 7.555], [4.509, 2.993, 8.268], [5.858, 2.98, 9.195], [7.6, 8.615, 7.653], [0.422, 1.752, 12.708], [6.441, 9.35, 12.327], [7.579, 6.08, 14.709], [5.556, 5.339, 5.218], [1.045, 4.351, 5.878], [3.815, 9.787, 9.842], [8.348, 3.036, 8.218], [1.243, 9.675, 5.492], [7.659, 4.598, 10.201], [3.815, 6.725, 11.422], [0.204, 8.68, 6.268], [3.165, 8.19, 11.848], [7.514, 10.298, 13.2], [2.326, 0.187, 11.839], [3.302, 5.506, 12.279], [4.457, 6.346, 7.337], [7.987, 9.424, 14.463], [6.694, 7.886, 11.668], [7.862, 9.688, 6.438], [9.864, 2.401, 6.181], [10.311, 4.147, 10.406], [4.021, 10.445, 8.377], [7.293, 3.114, 5.77], [2.915, 6.08, 5.244], [0.642, 2.87, 9.804], [3.371, 5.82, 8.4], [4.822, 3.277, 6.688], [7.117, 3.914, 8.798], [9.063, 9.644, 9.678], [1.555, 5.878, 6.134], [8.909, 4.223, 11.228], [3.652, 4.265, 8.817], [3.831, 10.454, 5.257], [1.917, 5.953, 7.715], [3.85, 1.557, 8.467], [6.113, 4.17, 6.216], [2.002, 1.766, 12.124], [6.873, 8.018, 10.066], [10.044, 6.973, 14.256], [8.9, 0.141, 12.298], [1.891, 1.73, 6.11], [5.171, 9.845, 7.396], [1.984, 2.623, 10.716], [8.015, 0.734, 6.926], [0.844, 2.901, 6.614], [8.7, 6.409, 13.572], [9.223, 9.119, 5.76], [2.683, 10.059, 7.542], [0.941, 3.118, 8.228], [10.402, 8.708, 9.393], [8.127, 8.377, 9.157], [2.395, 0.167, 6.055], [5.422, 6.887, 11.813], [6.752, 1.146, 13.559], [8.362, 2.306, 6.747], [1.2, 8.904, 10.306], [4.749, 7.971, 5.338], [0.517, 7.113, 5.876], [4.431, 6.442, 5.723], [9.433, 7.342, 9.359], [0.293, 8.938, 7.875], [10.25, 1.53, 10.2], [5.069, 9.499, 5.797], [10.068, 0.289, 20.113], [5.693, 2.166, 19.618], [8.786, 0.282, 18.172], [3.594, 9.119, 21.963], [4.711, 7.371, 22.252], [6.076, 0.368, 23.724], [4.72, 3.935, 20.155], [3.592, 5.624, 21.964], [4.709, 0.37, 22.249], [4.659, 0.574, 15.775], [10.314, 9.371, 17.774], [7.374, 9.113, 23.353], [3.594, 2.122, 21.962], [4.207, 1.831, 18.162], [8.844, 5.617, 21.964], [6.12, 2.114, 21.766], [8.519, 0.364, 23.774], [7.955, 5.916, 19.152], [6.263, 4.963, 16.009], [2.126, 9.118, 23.356], [1.21, 5.706, 19.543], [3.27, 3.872, 23.776], [5.838, 3.285, 15.095], [2.046, 3.546, 19.239], [8.518, 3.862, 23.773], [4.708, 3.872, 22.25], [8.523, 7.366, 23.78], [7.371, 2.113, 23.35], [3.304, 0.082, 17.238], [4.845, 9.361, 18.141], [2.683, 3.546, 16.056], [2.123, 2.12, 23.352], [3.899, 7.496, 18.163], [0.827, 3.87, 23.726], [8.845, 9.113, 21.963], [0.783, 9.093, 19.562], [1.964, 0.344, 18.981], [9.963, 7.365, 22.255], [9.959, 3.865, 22.25], [0.874, 9.109, 21.772], [7.374, 5.614, 23.353], [5.477, 4.196, 17.78], [6.164, 9.377, 19.616], [3.275, 7.372, 23.782], [0.87, 1.994, 19.657], [10.353, 7.324, 20.076], [4.898, 0.377, 20.251], [5.743, 6.645, 17.576], [6.122, 9.112, 21.768], [6.082, 7.366, 23.726], [3.491, 3.725, 17.837], [2.275, 7.727, 19.42], [6.077, 3.868, 23.724], [2.123, 5.62, 23.356], [8.285, 0.989, 16.406], [0.87, 2.114, 21.768], [7.723, 9.021, 18.444], [8.866, 4.166, 18.701], [6.121, 5.615, 21.768], [2.952, 5.681, 18.182], [0.871, 5.614, 21.77], [10.264, 3.918, 20.203], [9.926, 2.197, 18.246], [3.269, 0.371, 23.774], [8.843, 2.113, 21.96], [1.912, 0.767, 15.944], [0.832, 7.365, 23.731], [0.828, 0.37, 23.725], [8.229, 4.302, 16.782], [6.078, 5.469, 19.44], [5.137, 7.372, 20.008], [9.959, 0.364, 22.25], [6.484, 1.451, 15.477], [5.377, 3.648, 12.651], [8.561, 2.708, 11.773], [0.092, 9.561, 14.926], [5.594, 8.452, 15.234], [7.232, 3.53, 19.623], [3.029, 8.524, 16.642], [3.032, 2.351, 13.182], [2.414, 5.812, 14.706], [8.873, 7.166, 17.145], [9.002, 5.059, 12.602], [7.159, 0.797, 19.252], [10.171, 2.838, 15.773], [0.055, 5.383, 18.018], [4.811, 5.968, 15.082], [3.317, 1.924, 15.068]]}, "structure_after_r2SCAN": {"cell_angstrom": [10.5, 10.5, 29.0], "elements": "Si O O Si O O Si O O O O O O O O O O O Si Si O Si O O O O Si Si O O Si O O Si Si O Si O Si Si O O O O Si Si O O O O O O O Si Si O O O Si Si Si O O Si O O O Si O O O Si O Hf Hf O Hf O O O Hf O O Hf O O O O O O Hf Hf Hf O O O O Hf O Hf Hf O O Hf Hf O O Hf O Hf Hf O Hf O Hf O Hf O O O O O Hf O O Hf O O O Hf O O O O O O O O O O O Hf O Hf Mg Ba O Ba Ba O O O Ba Ba O O Ba O O Mg", "tags": "1101100101110010011011110110010001000101000001111001001000110110100010101112221221122122211212112222111212211222211211112211221211212112212211121111111111111111", "positions_angstrom": [[2.593, 9.331, 10.889], [3.512, 6.711, 9.725], [6.627, 9.704, 5.361], [9.409, 1.415, 11.584], [7.974, 7.314, 12.129], [6.718, 4.893, 7.555], [4.509, 2.993, 8.268], [5.861, 2.969, 9.183], [7.6, 8.615, 7.653], [0.242, 1.644, 12.559], [6.246, 9.276, 12.148], [7.194, 6.169, 14.38], [5.556, 5.339, 5.218], [1.045, 4.351, 5.878], [3.771, 9.777, 9.831], [8.348, 3.036, 8.218], [1.243, 9.675, 5.492], [7.618, 4.64, 10.17], [3.745, 6.68, 11.356], [0.204, 8.68, 6.268], [3.15, 8.149, 11.847], [7.25, 10.285, 13.053], [2.198, 0.09, 11.806], [3.105, 5.422, 12.031], [4.457, 6.346, 7.337], [7.71, 9.415, 14.312], [6.57, 7.815, 11.538], [7.862, 9.688, 6.438], [9.864, 2.401, 6.181], [10.239, 4.115, 10.403], [4.021, 10.445, 8.377], [7.293, 3.114, 5.77], [2.915, 6.08, 5.244], [0.509, 2.822, 9.757], [3.371, 5.82, 8.4], [4.822, 3.277, 6.688], [7.117, 3.914, 8.798], [9.048, 9.521, 9.712], [1.555, 5.878, 6.134], [8.831, 4.218, 11.216], [3.652, 4.265, 8.817], [3.831, 10.454, 5.257], [1.917, 5.953, 7.715], [3.85, 1.557, 8.467], [6.113, 4.17, 6.216], [1.829, 1.666, 12.029], [6.769, 7.936, 9.931], [9.776, 6.995, 14.172], [8.641, 0.14, 12.159], [1.891, 1.73, 6.11], [5.171, 9.845, 7.396], [1.85, 2.455, 10.589], [8.015, 0.734, 6.926], [0.844, 2.901, 6.614], [8.469, 6.443, 13.431], [9.223, 9.119, 5.76], [2.683, 10.059, 7.542], [0.941, 3.118, 8.228], [10.378, 8.599, 9.372], [8.097, 8.289, 9.144], [2.395, 0.167, 6.055], [5.356, 6.749, 11.688], [6.403, 1.116, 13.288], [8.362, 2.306, 6.747], [1.185, 8.752, 10.28], [4.749, 7.971, 5.338], [0.517, 7.113, 5.876], [4.431, 6.442, 5.723], [9.405, 7.246, 9.257], [0.293, 8.938, 7.875], [10.034, 1.522, 10.063], [5.069, 9.499, 5.797], [9.422, 0.514, 19.648], [5.093, 2.391, 19.175], [8.19, 0.5, 17.725], [2.914, 9.345, 21.493], [4.032, 7.597, 21.782], [5.396, 0.594, 23.254], [4.051, 4.162, 19.669], [2.913, 5.85, 21.494], [4.029, 0.596, 21.78], [4.232, 0.731, 15.491], [9.735, 9.611, 17.331], [6.695, 9.339, 22.883], [2.914, 2.348, 21.492], [3.572, 2.087, 17.729], [8.164, 5.843, 21.494], [5.441, 2.34, 21.296], [7.839, 0.59, 23.305], [7.328, 6.113, 18.652], [5.688, 5.128, 15.603], [1.446, 9.344, 22.887], [0.524, 5.917, 19.1], [2.59, 4.098, 23.306], [5.16, 3.412, 14.72], [1.408, 3.79, 18.875], [7.839, 4.088, 23.304], [4.029, 4.099, 21.78], [7.844, 7.592, 23.311], [6.692, 2.339, 22.88], [2.759, 0.328, 16.898], [4.248, 9.525, 17.689], [2.147, 3.829, 15.718], [1.444, 2.346, 22.882], [3.229, 7.711, 17.776], [0.148, 4.096, 23.256], [8.166, 9.339, 21.493], [0.17, 9.317, 19.14], [1.357, 0.564, 18.585], [9.283, 7.591, 21.785], [9.279, 4.091, 21.781], [0.195, 9.335, 21.303], [6.694, 5.84, 22.883], [4.886, 4.39, 17.356], [5.549, 9.61, 19.169], [2.596, 7.598, 23.313], [0.248, 2.214, 19.22], [9.684, 7.556, 19.576], [4.262, 0.593, 19.769], [5.07, 6.826, 17.174], [5.442, 9.338, 21.299], [5.402, 7.592, 23.256], [2.886, 4.005, 17.533], [1.646, 7.945, 19.047], [5.398, 4.094, 23.254], [1.444, 5.847, 22.886], [7.759, 1.24, 15.98], [0.191, 2.34, 21.298], [7.081, 9.259, 17.948], [8.22, 4.341, 18.232], [5.442, 5.842, 21.298], [2.249, 5.933, 17.717], [0.192, 5.84, 21.3], [9.601, 4.142, 19.743], [9.341, 2.412, 17.798], [2.59, 0.598, 23.304], [8.163, 2.339, 21.49], [1.487, 1.071, 15.574], [0.152, 7.591, 23.261], [0.148, 0.596, 23.255], [7.586, 4.371, 16.328], [5.469, 5.704, 19.012], [4.487, 7.601, 19.569], [9.28, 0.59, 21.781], [6.007, 1.646, 15.14], [5.064, 3.566, 12.244], [8.427, 2.709, 11.714], [-0.063, 9.656, 14.749], [5.14, 8.728, 15.041], [6.604, 3.768, 19.228], [2.329, 8.759, 16.253], [2.844, 2.382, 12.985], [1.968, 5.983, 14.372], [8.322, 7.417, 16.733], [8.916, 5.037, 12.591], [6.536, 1.028, 18.776], [9.697, 3.062, 15.352], [-0.587, 5.541, 17.555], [4.386, 6.254, 14.638], [3.094, 2.285, 14.888]]}, "run_times": ["melt and quench of 2 cells with the learned potential PET-MAD, 64 runs (160 atoms): 1,938 to 5,224 s each on 4 vCPUs (AMD EPYC, Intel Xeon).", "r²SCAN relaxation, 127 runs (160 atoms): 118 to 1,087 s each on 16 vCPUs (AMD EPYC, Intel Xeon).", "HSE06 single point, 4 runs (160 atoms): 480 to 941 s each on 16 vCPUs (AMD EPYC, Intel Xeon)."]}